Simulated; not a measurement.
{"material": "I4/mmm NbPd₃(001) on Pm-3m PrHg(100)", "family": "joints between two conductors", "design": {"substrate": "PrHg", "film": "NbPd3", "fit": 1}, "method": "One abrupt interface between two stoichiometric slabs in vacuum, at 0 K, with the film strained to the substrate. Indices are on the axes of each space group's standard setting. Each crystal was relaxed beforehand in r²SCAN+rVV10 in VASP. The learned potential PET-MAD ranked its faces and endings, and with D3 chose the arrangement, and but for magnetic metals and some other magnets set the film's thinning and inner displacements and each slab's far face, which DFT holds as they are. r²SCAN+rVV10 in our DFT code (PAW, 480 eV, dipole correction) relaxed up to 6 Å on each side of the interface, and the same atoms of each slab alone, for up to three pairs of endings. The values are those of the pair with the highest work of separation less the cost of its two cuts, which is the potential's less what the bare slabs gain in DFT.", "check_against_measurements": {"summary": "The works were compared with published values for 30 pairs. The 6 pairs of solid elements, whose values rest on estimated surface energies, were 0.27 J/m² off (root mean square), but the 24 of a metal on a carbide, nitride or boride, mostly measured as liquid drops and then raised by 28% (the median by which the solid metals' calculated surface energies exceed their liquids' measured surface tensions), were 1.3 J/m² too high on average, and their differences hardly beat predicting none (1.15 against 1.26 J/m²). The work functions of 41 faces, nearly all of elements, were 0.31 eV off, and 0.11 eV too low on average. Works between other compounds, and the distance, are unchecked. About a fifth of the library was added after this comparison: most of its magnets, ordered alloys and semimetals, every crystal of over 24 atoms, and those with Pr, Nd or a noble gas.", "properties": {"work of separation": {"bar": "missed, with an error in a change of 1.18 J/m², against a bar of 0.45 and 1.44 for predicting no change", "least_change_taken_as_resolved": "1.45 J/m²"}, "contact potential": {"bar": "missed, with an error in a change of 0.41 eV, against a bar of 0.30 and 0.82 for predicting no change", "least_change_taken_as_resolved": "0.45 eV"}}}, "warnings": ["The 4f electrons of Pr are held in the core, as for a trivalent atom, by pslibrary's PAW files with an added f projector that was set by agreement with VASP.", "Nothing tests how far the two crystals would react in time, or whether this interface could be grown. Other faces, endings or oxygen contents can give very different values."], "substrate": {"formula": "PrHg", "space_group": "Pm-3m", "lattice_lengths_A": [3.825, 3.825, 3.825], "face": "(100)", "cells_in_the_ending": 1, "outer_planes_before_relaxing": "Pr, Hg at 1.9 Å", "on_the_relaxed_bare_face": "each element's outermost atom lies at a depth of 0.0 Å for Pr and 1.6 Å for Hg", "bare_work_function_eV": 3.23}, "film": {"formula": "NbPd3", "space_group": "I4/mmm", "lattice_lengths_A": [3.896, 3.896, 7.995], "face": "(001)", "cells_in_the_ending": 1, "outer_planes_before_relaxing": "Pd₂, NbPd at 2.0 Å", "on_the_relaxed_bare_face": "each element's outermost atom lies at a depth of 0.0 Å for Pd and 1.9 Å for Nb", "note": "The lattice lengths are the unstrained crystal's, and the bare levels the strained film's.", "bare_work_function_eV": 4.38}, "fit": "1 cell of NbPd₃(001) on 1 of PrHg(100), with [010] along [010], in 14.6 Å² and 20 atoms; the film is strained by −1.8% and −1.8% in the plane and +2.0% along its normal", "values": {"work_of_separation_J_per_m2": 3.5, "shortest_distance_across_A": 2.97, "contact_potential_eV": 1.14}, "standard_errors": {}, "definitions": {"work_of_separation_J_per_m2": "The energy to part the interface into two relaxed slabs, with the film still strained.", "shortest_distance_across_A": "The shortest distance between an atom of the substrate and one of the film.", "contact_potential_eV": "The film's work function less the substrate's, on the bare faces that join."}, "search": ["the learned potential PET-MAD, with D3's dispersion, relaxed 32 placings of 4 pairs of endings, and has a work of separation of 3.35 J/m² for this one", "PrHg ends, before relaxing and in one cell of its face, in Pr, Hg at 1.9 Å", "NbPd₃ ends, before relaxing and in one cell of its face, in Pd₂, NbPd at 2.0 Å", "the potential has no spin, and was given La in place of Pr"], "other_endings": ["in the same DFT with PrHg ending in Hg, Pr at 1.9 Å and NbPd₃ ending in NbPd, Pd₂ at 2.0 Å, which ranks 0.60 J/m² behind: contact potential +0.61 eV and work of separation 2.94 J/m², with a bare work function of 4.18 eV for PrHg, a bare work function of 4.79 eV for NbPd₃ and Pd–Hg nearest across (its joined cell's furthest atom, of Hg, moved 0.20 Å)", "in the same DFT with NbPd₃ ending in NbPd, Pd₂ at 2.0 Å, which ranks 0.62 J/m² behind: contact potential +1.55 eV and work of separation 2.89 J/m², with a bare work function of 4.79 eV for NbPd₃ and Pd–Pr nearest across (its joined cell's furthest atom, of Pr, moved 0.17 Å)"], "bonding": "shortest distance across 2.97 Å (Pd–Pr, the film's atom first); contacts within 1.17 times their covalent radii and 0.7 Å of both atoms' shortest: Pd–Pr 27.3 per nm² at 2.97 Å", "structure": {"cell_A": [[3.825, 0.0, 0.0], [0.0, 3.825, 0.0], [0.0, 0.0, 40.32]], "symbols": "Hg Pr Hg Pr Hg Pr Hg Pr Nb Pd Pd Pd Nb Pd Pd Pd Nb Pd Pd Pd", "substrate_atoms": 8, "positions_from_the_learned_potential_A": [[1.92, 1.9, 7.1], [0.01, 3.82, 8.91], [1.92, 1.92, 10.89], [0.0, 0.0, 12.89], [1.91, 1.91, 14.8], [3.81, 3.82, 16.8], [1.9, 1.91, 18.78], [3.81, 3.82, 20.83], [1.9, 1.93, 33.2], [3.81, 0.02, 33.22], [3.81, 1.93, 31.22], [1.9, 0.02, 31.22], [3.81, 0.02, 29.14], [1.9, 1.93, 29.18], [1.9, 0.02, 27.14], [3.81, 1.93, 27.13], [1.9, 1.93, 25.1], [3.81, 0.02, 25.1], [3.81, 1.94, 23.08], [1.9, 0.02, 23.08]], "relaxed_positions_A": [[1.92, 1.9, 7.1], [0.01, 3.82, 8.91], [1.92, 1.92, 10.89], [0.0, 0.0, 12.89], [1.91, 1.91, 14.8], [3.82, 3.83, 16.77], [1.91, 1.92, 18.63], [3.82, 3.84, 20.71], [1.9, 1.93, 33.12], [3.81, 0.02, 33.14], [3.82, 1.93, 31.13], [1.9, 0.01, 31.13], [3.81, 0.01, 29.06], [1.9, 1.93, 29.1], [1.9, 0.01, 27.06], [3.81, 1.93, 27.06], [1.9, 1.93, 24.98], [3.81, 0.01, 25.02], [3.81, 1.93, 22.98], [1.9, 0.01, 22.98]], "largest_force_eV_per_A": 0.024}, "run_times": ["structure search with the learned potential PET-MAD and D3 (20 atoms): 72 s on 16 vCPUs (Intel Xeon).", "r²SCAN+rVV10 relaxation of a slab in our DFT code, 5 runs (12 to 20 atoms): 26 to 75 s each on 16 vCPUs (AMD EPYC, Intel Xeon).", "r²SCAN+rVV10 single point of a slab in our DFT code, 5 runs (12 to 20 atoms): 10 to 80 s each on 16 vCPUs (AMD EPYC, Intel Xeon).", "r²SCAN+rVV10 relaxation of a slab in our DFT code, 2 runs (8 atoms): 41 to 73 s each on 16 vCPUs (AMD EPYC).", "r²SCAN+rVV10 single point of a slab in our DFT code, 2 runs (8 atoms): 32 to 36 s each on 16 vCPUs (AMD EPYC, Intel Xeon)."]}